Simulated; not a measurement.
{"property": "adsorption energy", "adsorbate": "ClF3", "adsorbate_name": "chlorine trifluoride", "adsorbate_formula": "ClF3", "surface": "bare rutile SnO₂(110)", "series": ["Adsorption of fluorinating gases on bare rutile SnO₂(110), changing the gas", "Adsorption of the compounds MF3 on bare rutile SnO₂(110), changing the central atom M", "Adsorption of ClF3 on bare oxides, changing the oxide", "Adsorption of ClF3 on rutile SnO₂(110), changing how the surface is ended"], "definition": "The energy of the slab with one adsorbate, less those of the relaxed clean slab and the free adsorbate, so that a negative one means binding. It has no zero-point, thermal or spin–orbit term.", "method": "Plane-wave PAW DFT, with a dipole correction and Gaussian smearing of 0.01 eV, extrapolated to none. r²SCAN+rVV10 relaxed the slabs at a cutoff of 570 eV with the Γ point. rev-vdW-DF2, RPBE-D3, HSE06-D3 and ωB97M-V are self-consistent single points on those structures, at 510 eV (570 for ωB97M-V). D3 is the dftd3 library's, with zero damping for RPBE and Becke–Johnson damping for HSE06. The free adsorbate is in a box, at Γ. The DFT code's cutoffs are the middle of a smooth edge, and its single points have its search for lower electronic states. The slab's runs have no spin, and that with the adsorbate was tested for a magnetic state.", "slab": "The slab was cut from the bulk crystal, with 4 trilayers, of which the lowest 2 are held. Its back is bare and relaxed. Its cell has 96 O and 48 Sn, and one adsorbate on one side, which is 0.78 per nm².", "search": "The learned potential PET-MAD with D3 and another learned potential proposed poses from 208 starts and 48 further moves. DFT took a few steps in 17 trials, and went on to relax 8. The search was for the whole molecule, and didn't look for its reactions, whose products may lie much lower. Starts were put in contact, so a barrier may lie between the gas and a structure here.", "known_errors": "Against 25 measured energies of small molecules on bare MgO, TiO₂ and ZnO, r²SCAN+rVV10 passed our check. It missed them by 0.12 eV on average (20% of their mean), always binding too strongly, and changes between like cases by 0.08 eV (23%). The other methods' errors in the energies were 9% in rev-vdW-DF2, 17% in RPBE-D3, 24% in HSE06-D3 and 19% in ωB97M-V. None of those adsorbates had Cl or F, so this case counts as unchecked. In 76 adsorptions of molecules on silicon and, less often, its oxide and nitride, mostly weak ones, the mean differences from our values corrected to CCSD(T) were 8% (0.05 eV) for r²SCAN+rVV10, 10% for rev-vdW-DF2, 12% for ωB97M-V, 15% for RPBE-D3 and 17% for HSE06-D3. In 70 random cases, two searches that were at least as thorough as this one differed by over 0.05 eV in five (by up to 1.2 eV, or about 50%), and in a sixth only one of them found a minimum with the molecule whole. So a lower structure is missed in a few per cent or more. In 25 cases, 1.3 to 2 times the area moved the energy by 0.02 eV on average (1%), and 0.19 at most. In 27 cases on nine crystalline faces, a slab half as thick again moved it by 0.01 eV on average (1%) and 0.08 at most, but on rutile TiO₂(110) the thickness moved it by up to 0.3 eV (12%).", "notes": ["Binding on this face changes with the number of layers. On the bare slab, split water is bound about 0.1 eV (6%) more weakly than with five or six."], "adsorption_energy_eV": {"r²SCAN+rVV10": -1.13, "rev-vdW-DF2": -0.82, "RPBE-D3": -0.61, "HSE06-D3": -0.96, "ωB97M-V": -1.18}, "agreement": "The 5 functionals agree on the sign. They span 0.57 eV, or 50% of r²SCAN+rVV10's value.", "lower_product_from_another_start": {"about": "So in r²SCAN+rVV10 the whole adsorbate is at best metastable. The barrier to this wasn't calculated and may be high, and other products may lie lower.", "binding": "It is split into ClF (bonded to the surface's O) and 2 × F (bonded to the surface's Sn). Within the adsorbate 2 Cl–F bonds opened. Within the slab 2 Sn–O bonds opened and 1 Sn–O bond formed.", "energy_from_the_same_zero_eV": {"r²SCAN+rVV10": -4.38, "rev-vdW-DF2": -3.74, "RPBE-D3": -3.54, "HSE06-D3": -4.23, "ωB97M-V": -4.57}}, "log10_of_the_desorption_rate_per_s": {"about": "Only an estimate, which takes the binding energy for the barrier. Its prefactor of 1e16 per second is assumed, and could be off by two or three powers of ten. Each 0.1 eV of error in the energy is about another, and r²SCAN+rVV10 mostly binds too strongly, so the true rate is probably higher, and may lie outside the range. A reaction may come first.", "150 °C": {"r²SCAN+rVV10": 3, "range_over_the_functionals": [2, 9]}, "300 °C": {"r²SCAN+rVV10": 6, "range_over_the_functionals": [6, 11]}}, "in_r²SCAN+rVV10": {"geometry": {"about": "A bond here is a distance within 0.4 Å of the sum of two covalent radii, or 0.3 Å with H.", "binding": "1 of its F is bonded to 1 Sn of the surface.", "bonds_to_the_surface": {"adsorbate F (which had bonds to 1 Cl) to surface Sn (which had bonds to 5 O)": {"ang": [2.14], "bond_index_ICOBI": [0.29]}}, "height_of_its_lowest_F_over_the_outermost_O_ang": 0.68, "its_most_changed_bonds_free_and_adsorbed_ang": {"Cl–F": [[1.713, 1.934], [1.713, 1.632], [1.614, 1.591]]}, "largest_move_in_the_slab_but_for_H_ang": {"Sn": 0.11}, "shortest_distance_to_its_periodic_images_ang": 9.73}, "parts_of_the_energy_eV": {"straining_the_slab": 0.15, "straining_the_adsorbate": 0.38, "joining_the_two_in_those_shapes": -1.66}, "rVV10's_term_within_the_whole_eV": -0.26, "bader_charges_e": {"net_on_the_adsorbate's_atoms": 0.01, "at_its_closest_bonds_before_and_after": {"adsorbate F (which had bonds to 1 Cl)": [-0.47, -0.6], "surface Sn (which had bonds to 5 O)": [2.53, 2.62]}}, "dipole_of_the_free_adsorbate_debye": 0.57, "shift_of_the_vacuum_level_on_adsorption_eV": -0.73, "vibrations": {"about": "Harmonic and unscaled. The slab is fixed but for atoms bonded to the adsorbate (unless 6.5 or more times as heavy as their partner), so some modes are partly the slab's. The zero-point change is with all of it fixed. The adsorbed list has only modes with over 12% of their kinetic energy on the adsorbate. Modes against the surface are rough, and those under 100 cm⁻¹ aren't listed.", "free_per_cm": [741, 699, 522, 418, 326, 309], "adsorbed_per_cm": [740, 712, 404, 392, 353, 269, 247, 181, 140, 104], "change_of_zero_point_energy_on_adsorption_eV": 0.03}, "structure": {"about": "In Å, from the slab's nearest atom, with z along the outward normal.", "cell_ang": [[11.709, 0.0, 0.0], [4.018, 10.997, 0.0], [0.0, 0.0, 34.0]], "adsorbate": ["Cl -1.16 0.96 3.35", "F 0.00 -0.01 2.14", "F -0.06 2.10 3.29", "F -2.10 1.81 4.38"], "nearest_atoms_of_the_slab": ["Sn 0.00 0.00 0.00", "O -1.93 2.75 1.44", "O -2.06 0.11 0.16", "O -0.62 -1.96 0.12", "O 2.05 -0.09 0.13", "O 0.60 1.97 0.13", "O 0.69 4.58 1.47", "O 1.90 -2.73 1.46", "Sn -0.61 3.68 0.26", "Sn -3.25 1.83 0.25", "O -4.53 0.92 1.47"]}}, "orbital_levels_from_the_vacuum_eV": {"about": "A thin slab's edges differ from a thick crystal's, and may be those of either face. An empty level within 1.2 eV of the vacuum is left out.", "r²SCAN+rVV10": {"clean_slab_over_the_whole_zone": {"highest_filled": -7.83, "lowest_empty": -6.4}, "free_adsorbate": {"highest_filled": -8.42, "lowest_empty": -4.98}, "with_the_adsorbate_on_the_mesh": {"highest_filled": -7.13, "lowest_empty": -5.69, "shares_of_those_on_the_adsorbate": [0.0, 0.39]}}, "HSE06": {"clean_slab_over_the_whole_zone": {"highest_filled": -8.64, "lowest_empty": -6.22}, "free_adsorbate": {"highest_filled": -9.54, "lowest_empty": -4.42}, "with_the_adsorbate_on_the_mesh": {"highest_filled": -7.89, "lowest_empty": -5.42, "shares_of_those_on_the_adsorbate": [0.0, 0.03]}}}, "runs_below": "They are those on the slab with its adsorbate, and any that ran out of memory. The references' had like inputs, and are left out with their warnings. The first steps were stopped after six on purpose, which the DFT code can call a failure.", "run_times": ["relaxations with a learned potential, and not DFT (148 atoms): 19 s on one shared H100.", "search for poses with the learned potential PET-MAD-S 1.6.0 and D3 (148 atoms): 1,336 s on 16 vCPUs (AMD EPYC).", "r²SCAN+rVV10 first steps from several poses in the DFT code, 5 runs (148 atoms): 267 to 1,222 s each on 8 vCPUs (AMD EPYC, Intel Xeon).", "r²SCAN+rVV10 relaxation, 7 runs (148 atoms): 191 to 694 s each on 8 vCPUs (AMD EPYC, Intel Xeon).", "r²SCAN+rVV10 forces at displaced structures, for vibrations, in the DFT code (148 atoms): 2,410 s on 8 vCPUs (Intel Xeon).", "run in the DFT code that needed more memory, 4 runs: 97 to 2,071 s each on 8 vCPUs (AMD EPYC, Intel Xeon).", "r²SCAN+rVV10 single point, 2 runs (148 atoms): 309 to 509 s each on 16 vCPUs (Intel Xeon).", "rev-vdW-DF2 and RPBE single points, 2 runs (148 atoms): 58 to 71 s each on 8 vCPUs (AMD EPYC).", "HSE06 single point, 2 runs (148 atoms): 696 to 1,087 s each on 8 vCPUs (AMD EPYC, Intel Xeon).", "ωB97M-V single point, 2 runs (148 atoms): 903 to 977 s each on 16 vCPUs (AMD EPYC)."]}